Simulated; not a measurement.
{"series": "Permittivity and gap: a (110) superlattice of rutile TiO₂ and SnO₂, stress-free", "what_changes": "the number of planes of each", "about": "These values are gathered from the members' own records, and the series may have further members that aren't given here. A pair of members is compared in the methods that have both. The methods disagree on it if two put it in opposite orders, each by more than any stated margin, and it's otherwise too close to tell if one is within that margin. Signs are counted likewise. A percentage is null where the mean size is within the margin. Agreement between methods doesn't show that they're right.", "quantities": [{"quantity": "1000 over the mean static permittivity", "methods_and_checks": [{"for": ["TiO₂ alone"], "about": "DFT in VASP at 0 K, in small ordered cells, from structures that the learned potential PET-MAD proposed. Each functional has its own relaxations. A ferroelectric cell's permittivity is that of one frozen domain. So a dopant or strain that makes it more polar can lower it here, and yet raise it at room temperature, by bringing the Curie point nearer. No such permittivity has a check against measurements. Of the checks against measurements that bear on such cells, r²SCAN+rVV10 passed 1 and missed 2, as the members' records say. Undoped rutile TiO₂ is much too soft here. Its permittivity in r²SCAN+rVV10 is about 270 along a and 440 along c, against a measured 90 and 167 at room temperature, and 115 and 251 at 4 K (Samara and Peercy). So it probably turns polar too readily with strain or dopants. In PBEsol even the stress-free crystal distorts, by its vibration at (½, ½, ¼), which the real one doesn't."}, {"for": ["3 and 1", "2 and 1", "1 and 1", "2 and 2", "1 and 3"], "about": "DFT in VASP at 0 K, in small ordered cells, from structures that the learned potential PET-MAD proposed. Each functional has its own relaxations. A ferroelectric cell's permittivity is that of one frozen domain. So a dopant or strain that makes it more polar can lower it here, and yet raise it at room temperature, by bringing the Curie point nearer. No such permittivity has a check against measurements. Of the checks against measurements that bear on such cells, r²SCAN+rVV10 passed 1 and missed 2, as the members' records say. None was of a superlattice. Undoped rutile TiO₂ is much too soft here. Its permittivity in r²SCAN+rVV10 is about 270 along a and 440 along c, against a measured 90 and 167 at room temperature, and 115 and 251 at 4 K (Samara and Peercy). So it probably turns polar too readily with strain or dopants. In PBEsol even the stress-free crystal distorts, by its vibration at (½, ½, ¼), which the real one doesn't."}], "members": [{"member": "TiO₂ alone", "note": "Its own record lists a doubt.", "r²SCAN+rVV10": 3.1, "PBEsol": 2.1, "LDA": 4.1}, {"member": "3 and 1", "note": "By formal charges, its ions' shifts give a polarisation in µC/cm² of 6 in r²SCAN+rVV10, 7.2 in PBEsol and 5.7 in the LDA. Its own record lists a doubt.", "r²SCAN+rVV10": 4.6, "PBEsol": 7.2, "LDA": 4.5}, {"member": "2 and 1", "note": "Its own record lists a doubt.", "r²SCAN+rVV10": 6.9, "PBEsol": 7.1, "LDA": 6.2}, {"member": "1 and 1", "note": "By formal charges, its ions' shifts give a polarisation in µC/cm² of 17.1 in r²SCAN+rVV10, 18.7 in PBEsol and 17.1 in the LDA. Its own record lists a doubt.", "r²SCAN+rVV10": 19.7, "PBEsol": 21.3, "LDA": 18.2}, {"member": "2 and 2", "r²SCAN+rVV10": 20.2, "PBEsol": 22.7, "LDA": 19.2}, {"member": "1 and 3", "note": "By formal charges, its ions' shifts give a polarisation in µC/cm² of 9.4 in r²SCAN+rVV10, 9.9 in PBEsol and 9.7 in the LDA.", "r²SCAN+rVV10": 36.2, "PBEsol": 38.1, "LDA": 35.0}], "agreement": {"margin": 0.5, "all methods": {"on_each_member's_sign": {"agree": 6, "disagree": 0}, "on_each_pair's_order": {"agree": 12, "disagree": 0, "too_close_to_tell": 3}}, "PBEsol against r²SCAN+rVV10": {"on_each_member's_sign": {"agree": 6, "disagree": 0}, "on_each_pair's_order": {"agree": 13, "disagree": 0, "too_close_to_tell": 2}, "mean_difference": 1.3, "mean_absolute_difference_as_percent_of_the_mean_size": 10.8, "mean_absolute_difference_in_changes_between_members_as_percent_of_their_mean_size": 11.2}, "LDA against r²SCAN+rVV10": {"on_each_member's_sign": {"agree": 6, "disagree": 0}, "on_each_pair's_order": {"agree": 13, "disagree": 0, "too_close_to_tell": 2}, "mean_difference": -0.583, "mean_absolute_difference_as_percent_of_the_mean_size": 6.1, "mean_absolute_difference_in_changes_between_members_as_percent_of_their_mean_size": 7.2}}}, {"quantity": "the gap, in eV", "methods_and_checks": [{"for": ["TiO₂ alone"], "about": "DFT in VASP at 0 K, in small ordered cells, from structures that the learned potential PET-MAD proposed. Each functional has its own relaxations, but for the hybrids and any G₀W₀, which are on the r²SCAN+rVV10 structures. Of the checks against measurements that bear on such cells, HSE06 passed 1 and missed none, as the members' records say."}, {"for": ["3 and 1", "2 and 1", "1 and 1", "2 and 2", "1 and 3"], "about": "DFT in VASP at 0 K, in small ordered cells, from structures that the learned potential PET-MAD proposed. Each functional has its own relaxations, but for the hybrids and any G₀W₀, which are on the r²SCAN+rVV10 structures. Of the checks against measurements that bear on such cells, HSE06 passed 1 and missed none, as the members' records say. None was of a superlattice."}], "members": [{"member": "TiO₂ alone", "note": "Its own record lists a doubt.", "r²SCAN+rVV10": 2.21, "PBEsol": 1.87, "LDA": 1.84, "HSE06": 3.4, "dielectric-dependent hybrid": 3.0, "G₀W₀": 3.56}, {"member": "3 and 1", "note": "Its own record lists a doubt.", "r²SCAN+rVV10": 2.42, "PBEsol": 2.03, "LDA": 1.98, "HSE06": 3.63, "dielectric-dependent hybrid": 3.46}, {"member": "2 and 1", "note": "Its own record lists a doubt.", "r²SCAN+rVV10": 2.49, "PBEsol": 2.05, "LDA": 2.06, "HSE06": 3.73, "dielectric-dependent hybrid": 3.64}, {"member": "1 and 1", "note": "Its own record lists a doubt.", "r²SCAN+rVV10": 2.52, "PBEsol": 1.93, "LDA": 2.02, "HSE06": 3.72, "dielectric-dependent hybrid": 3.77}, {"member": "2 and 2", "r²SCAN+rVV10": 2.46, "PBEsol": 1.82, "LDA": 1.98, "HSE06": 3.58, "dielectric-dependent hybrid": 3.64}, {"member": "1 and 3", "r²SCAN+rVV10": 2.21, "PBEsol": 1.43, "LDA": 1.67, "HSE06": 3.31, "dielectric-dependent hybrid": 3.55}], "agreement": {"margin": 0.02, "all methods": {"on_each_member's_sign": {"agree": 6, "disagree": 0}, "on_each_pair's_order": {"agree": 7, "disagree": 6, "too_close_to_tell": 2}}, "PBEsol against r²SCAN+rVV10": {"on_each_member's_sign": {"agree": 6, "disagree": 0}, "on_each_pair's_order": {"agree": 9, "disagree": 4, "too_close_to_tell": 2}, "mean_difference": -0.53, "mean_absolute_difference_as_percent_of_the_mean_size": 22.2, "mean_absolute_difference_in_changes_between_members_as_percent_of_their_mean_size": 127.6}, "LDA against r²SCAN+rVV10": {"on_each_member's_sign": {"agree": 6, "disagree": 0}, "on_each_pair's_order": {"agree": 12, "disagree": 1, "too_close_to_tell": 2}, "mean_difference": -0.46, "mean_absolute_difference_as_percent_of_the_mean_size": 19.3, "mean_absolute_difference_in_changes_between_members_as_percent_of_their_mean_size": 45.3}, "HSE06 against r²SCAN+rVV10": {"on_each_member's_sign": {"agree": 6, "disagree": 0}, "on_each_pair's_order": {"agree": 12, "disagree": 1, "too_close_to_tell": 2}, "mean_difference": 1.18, "mean_absolute_difference_as_percent_of_the_mean_size": 49.3, "mean_absolute_difference_in_changes_between_members_as_percent_of_their_mean_size": 40.3}, "dielectric-dependent hybrid against r²SCAN+rVV10": {"on_each_member's_sign": {"agree": 6, "disagree": 0}, "on_each_pair's_order": {"agree": 12, "disagree": 1, "too_close_to_tell": 2}, "mean_difference": 1.12, "mean_absolute_difference_as_percent_of_the_mean_size": 47.2, "mean_absolute_difference_in_changes_between_members_as_percent_of_their_mean_size": 140.3}}}, {"quantity": "1000 over the static permittivity normal to the layers", "methods_and_checks": ["DFT in VASP at 0 K, in small ordered cells, from structures that the learned potential PET-MAD proposed. Each functional has its own relaxations. A ferroelectric cell's permittivity is that of one frozen domain. So a dopant or strain that makes it more polar can lower it here, and yet raise it at room temperature, by bringing the Curie point nearer. No such permittivity has a check against measurements. Of the checks against measurements that bear on such cells, r²SCAN+rVV10 passed 1 and missed 2, as the members' records say. None was of a superlattice. Undoped rutile TiO₂ is much too soft here. Its permittivity in r²SCAN+rVV10 is about 270 along a and 440 along c, against a measured 90 and 167 at room temperature, and 115 and 251 at 4 K (Samara and Peercy). So it probably turns polar too readily with strain or dopants. In PBEsol even the stress-free crystal distorts, by its vibration at (½, ½, ¼), which the real one doesn't."], "members": [{"member": "3 and 1", "note": "By formal charges, its ions' shifts give a polarisation in µC/cm² of 6 in r²SCAN+rVV10, 7.2 in PBEsol and 5.7 in the LDA. Its own record lists a doubt.", "r²SCAN+rVV10": 22.8, "PBEsol": 21.0, "LDA": 22.1}, {"member": "2 and 1", "note": "Its own record lists a doubt.", "r²SCAN+rVV10": 30.4, "PBEsol": 27.7, "LDA": 29.2}, {"member": "1 and 1", "note": "By formal charges, its ions' shifts give a polarisation in µC/cm² of 17.1 in r²SCAN+rVV10, 18.7 in PBEsol and 17.1 in the LDA. Its own record lists a doubt.", "r²SCAN+rVV10": 43.8, "PBEsol": 40.6, "LDA": 42.1}, {"member": "2 and 2", "r²SCAN+rVV10": 44.3, "PBEsol": 40.6, "LDA": 42.5}, {"member": "1 and 3", "note": "By formal charges, its ions' shifts give a polarisation in µC/cm² of 9.4 in r²SCAN+rVV10, 9.9 in PBEsol and 9.7 in the LDA.", "r²SCAN+rVV10": 63.4, "PBEsol": 58.4, "LDA": 60.9}], "agreement": {"margin": 0.6, "all methods": {"on_each_member's_sign": {"agree": 5, "disagree": 0}, "on_each_pair's_order": {"agree": 9, "disagree": 0, "too_close_to_tell": 1}}, "PBEsol against r²SCAN+rVV10": {"on_each_member's_sign": {"agree": 5, "disagree": 0}, "on_each_pair's_order": {"agree": 9, "disagree": 0, "too_close_to_tell": 1}, "mean_difference": -3.28, "mean_absolute_difference_as_percent_of_the_mean_size": 8.0, "mean_absolute_difference_in_changes_between_members_as_percent_of_their_mean_size": 7.8}, "LDA against r²SCAN+rVV10": {"on_each_member's_sign": {"agree": 5, "disagree": 0}, "on_each_pair's_order": {"agree": 9, "disagree": 0, "too_close_to_tell": 1}, "mean_difference": -1.58, "mean_absolute_difference_as_percent_of_the_mean_size": 3.9, "mean_absolute_difference_in_changes_between_members_as_percent_of_their_mean_size": 4.4}}}, {"quantity": "the permittivity between fields of ±1 MV/cm normal to the layers", "methods_and_checks": ["DFT in VASP at 0 K, in small ordered cells, from structures that the learned potential PET-MAD proposed. Each functional has its own relaxations. Of the checks against measurements that bear on such cells, r²SCAN+rVV10 passed none and missed 1, as the members' records say. None was of a superlattice."], "members": [{"member": "3 and 1", "note": "Its own record lists a doubt.", "r²SCAN+rVV10": 43.6, "PBEsol": 47.5, "LDA": 45.0}, {"member": "2 and 1", "note": "Its own record lists a doubt.", "r²SCAN+rVV10": 32.9, "PBEsol": 36.2, "LDA": 34.2}, {"member": "1 and 1", "note": "Its own record lists a doubt.", "r²SCAN+rVV10": 22.9, "PBEsol": 24.6, "LDA": 23.7}, {"member": "2 and 2", "r²SCAN+rVV10": 22.6, "PBEsol": 24.6, "LDA": 23.5}, {"member": "1 and 3", "r²SCAN+rVV10": 15.7, "PBEsol": 17.1, "LDA": 16.3}], "agreement": {"margin": 1.3, "all methods": {"on_each_member's_sign": {"agree": 5, "disagree": 0}, "on_each_pair's_order": {"agree": 9, "disagree": 0, "too_close_to_tell": 1}}, "PBEsol against r²SCAN+rVV10": {"on_each_member's_sign": {"agree": 5, "disagree": 0}, "on_each_pair's_order": {"agree": 9, "disagree": 0, "too_close_to_tell": 1}, "mean_difference": 2.46, "mean_absolute_difference_as_percent_of_the_mean_size": 8.9, "mean_absolute_difference_in_changes_between_members_as_percent_of_their_mean_size": 10.0}, "LDA against r²SCAN+rVV10": {"on_each_member's_sign": {"agree": 5, "disagree": 0}, "on_each_pair's_order": {"agree": 9, "disagree": 0, "too_close_to_tell": 1}, "mean_difference": 1.0, "mean_absolute_difference_as_percent_of_the_mean_size": 3.6, "mean_absolute_difference_in_changes_between_members_as_percent_of_their_mean_size": 3.2}}}]}